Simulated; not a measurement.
{"formula": "Pd12Bi3Te", "space_group": "P4/mmm", "property": "optical response and colour of a metal", "method": {"name": "r²SCAN", "program": "dft", "known_error": "In our tests on 21 metals, its reflectance near 633 nm missed the measured one by 4 percentage points in the median, but by 19 to 28 in copper, TiN and AuAl₂, and in an earlier test by 38 in VN."}, "notes": ["The spectrum is that of independent particles, without local fields or spin–orbit coupling. The free electrons' damping isn't calculated, but taken as 0.1 eV. The transitions between bands are smeared by 0.1 eV, and their lifetimes, which would smooth peaks and dips, are left out.", "A reflectance is a flat surface's at normal incidence, and the colour is that of its mirror reflection in daylight. They and ε are means over polarisations. The film is free-standing and has that mean ε, and the sunlight is AM1.5G. The sphere is far smaller than the wavelength, and a value for a range is a mean over photon energy.", "The lowest plasmon is taken as the first energy at which ε₁ rises through zero with an ε₂ under 2, or under 5 if that zero is sharp. The strongest peak of energy loss can lie far higher. Over 8 eV ε₁ often grazes zero, so the plasmon can be many eV wide, and another zero could have counted. Its energy hasn't been tested against measurement."], "structure": {"cell": {"a": 4.07, "c": 16.601}, "sites": [["Pd", "1a", 0, 0, 0], ["Pd", "1b", 0, 0, 0.5], ["Pd", "2g", 0, 0, 0.2452], ["Pd", "4i", 0, 0.5, 0.1241], ["Pd", "4i", 0, 0.5, 0.3734], ["Bi", "1c", 0.5, 0.5, 0], ["Bi", "2h", 0.5, 0.5, 0.2541], ["Te", "1d", 0.5, 0.5, 0.5]], "relaxed_in": "r²SCAN", "starting_structure": "a calculated one from the Alexandria database"}, "values": {"unscreened_plasma_energy_of_free_electrons_eV": 3.03, "least_unscreened_plasma_energy_over_polarisations_eV": 2.47, "polarisation_of_plasmon_and_onset": "across c", "lowest_plasmon_eV": 13.47, "interband_onset_eV": null, "reflectance_percent": {"450 nm": 62, "550 nm": 64, "633 nm": 66, "650 nm": 65}, "permittivity_at_633_nm": {"ε1": -6.3, "ε2": 36}, "interband_ε2": {"0.5 eV": 73, "0.75 eV": 32, "1 eV": 26, "1.25 eV": 21, "1.5 eV": 28, "2 eV": 34, "3 eV": 12, "5 eV": 7.6}, "plasmonic_quality_−ε1/ε2_at_633_nm": 0.18, "colour_CIELAB": {"L*": 84, "a*": 0, "b*": 2, "C*": 2}, "sunlight_absorbed_by_an_opaque_piece_percent": 39, "daylight_through_a_10_nm_film_percent": 16, "width_of_hyperbolic_range_eV": 0.0, "absorption_of_a_small_sphere_in_water_um2_per_um3": {"400 to 700 nm": 14, "700 to 1350 nm": 4.1}, "mean_interband_ε2_from_800_to_2500_nm": 31}, "ground_state": {"method": "r²SCAN", "program": "dft", "energy_above_hull_meV_per_atom": 54, "magnetic_order": "none"}, "notes_on_the_results": {"notes": ["The free electrons' plasma energy is 3.03 eV (3.3 across c and 2.5 along c). The plasmon is given for light polarised across c, where the crystal conducts best. That polarisation's ε₁ first rises through zero at 0.99 eV, but with an ε₂ of 26 that is too damped to count as a plasmon. The lowest zero that is sharp, or has little loss, is the plasmon at 13.47 eV.", "Up to 8 eV, the mean ε₂ of the transitions between bands has a local peak of 43 at 1.8 eV. For light polarised across c, the ε₂ of the transitions between bands is already over 1 at 0.3 eV, the lowest energy that is looked at, so no onset is given. A clear window, in which it stays under 1 just above the plasmon, is looked for only where the plasmon lies under 5 eV.", "At 633 nm, depending on the polarisation, it reflects 66% across c and 64% along c, a contrast of 3 points by the unrounded values.", "The absorption of a small sphere of it in water has no strong, clear peak between 0.5 and 5 eV, but rises to 59 μm² per μm³ by 5 eV. The sphere's plasmon needs ε₁ near −3.5 and a small ε₂.", "From 1.00 eV to 1.14 eV, ε₁ is negative for one polarisation and positive for another, and that is the widest of several such stretches. But to count as hyperbolic it has to be larger in size than ε₂ in both, and no such range is 0.05 eV wide. Within that stretch it comes nearest at 1.08 eV, where ε is 3.1 + 24i across c and −3.4 + 25i along c."]}, "run_times": {"this_property": ["r²SCAN single point with independent-particle optics (16 atoms, 256 k-points, 128-point k-mesh for the optics, 284 bands, k·p interpolation between the k-points): 6.5 min on 4 vCPUs (Intel Xeon)."]}}